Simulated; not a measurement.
{"formula": "BaAu2SnS4", "space_group": "C222_1", "property": "point defect", "of": {"defect": "interstitial H"}, "method": {"name": "HSE06 supercell at one k-point, with the atoms held where r²SCAN+rVV10 left them after a search in PBEsol, and corrected for its size", "program": "VASP 6.6.1, with our DFT code for the band gap and the permittivities, and pydefect 0.10.1 for the correction", "known_error": "Hydrogen's levels were 0.09 eV from measured ones on average in eight semiconductors."}, "notes": ["Charges from +1 to −1 were calculated, in a supercell of 48 atoms whose images lie 11.0 Å apart. There, at one mean-value k-point, away from Γ, VASP relaxed 13 defect structures with PBEsol, and then, with r²SCAN+rVV10, the best at each charge that the defect held. A relaxation stops, often at its first step in the second functional, once it is predicted to gain under 4 meV more in the first or 8 meV in the second, and that gain is counted. One that runs out of steps may have up to 50 meV left. The size correction (after Kumagai and Oba) uses a static permittivity of 9.9 to 13.0 by axis.", "Only its likeliest places were calculated, so a lower one may have been missed. Only the nearest neighbours are listed, so longer bonds may be left out."], "caution": "The crystal's structure or ground state is in some doubt; see the notes after the results.", "values": {"host_band_gap_eV": 1.48, "stable_charges": [1, -1], "further_charges_may_be_stable": true, "transition_levels": [{"charges": "+1/-1", "above_valence_band_eV": 1.05, "below_conduction_band_eV": 0.43}]}, "structure": {"cell": {"a": 6.709, "b": 10.991, "c": 10.955}, "sites": [["Ba", "4b", 0, 0.2201, 0.25], ["Au", "8c", 0.003, 0.0932, 0.5971], ["Sn", "4a", 0.499, 0, 0], ["S", "8c", 0.2152, 0.3222, 0.0055], ["S", "8c", 0.2137, 0.4885, 0.3202]], "relaxed_in": "r²SCAN+rVV10", "starting_structure": "a calculated one from the Open Quantum Materials Database"}, "ground_state": {"method": "r²SCAN+rVV10", "program": "our DFT code", "energy_above_hull_meV_per_atom": 0, "magnetic_order": "none"}, "notes_on_the_results": {"notes": ["VASP then ran HSE06 on four of the defect's structures and on the perfect cell, with the atoms held. Those are the states that were stable in r²SCAN or might become so, and the hybrid hasn't tested any other charge. The valence-band top is the perfect cell's highest level, moved by r²SCAN's step from its k-point to the true top, and the gap of 1.5 eV is HSE06's by our DFT code. These values leave out spin–orbit coupling, which narrows the ground state's gap by 0.08 eV.", "As the Fermi level rises through the gap, the defect's charge goes from +1 to −1. (+1/−1) lies 1.05 eV above the valence-band top and 0.43 eV below the conduction-band bottom. It takes more than one electron at once, but there the charge 0 lies 0.07 eV higher, so near that a negative U isn't shown.", "Counting from the valence-band top, the study from r²SCAN+rVV10's energies, in the same gap, has (+1/0) at 0.80 eV; (0/−1) at 1.05 eV.", "At a charge of +1, it has 1 S at 1.37 Å. At a charge of −1, it has 2 Au at 1.86 to 1.91 Å.", "The remaining notes are on the crystal's structure and ground state.", "At its size, the gap in r²SCAN+rVV10 is typically 20 to 40% too narrow, by our tests, and can be under half the real one."]}, "run_times": {"this_property": ["Our DFT code, r²SCAN single point, 2 runs (16 atoms): 16 s (32 k-points) and 35 s (108 k-points) on 4 vCPUs (AMD EPYC).", "Our DFT code, r²SCAN single point with band energies (16 atoms, 32 k-points, bands at 54 k-points): 18 s on 16 vCPUs (AMD EPYC).", "Our DFT code, r²SCAN single point with band energies, 2 runs (16 atoms): 30 s (63 k-points, bands at 4 k-points) and 47 s (32 k-points, bands at 8 k-points) on 4 vCPUs.", "Our DFT code, HSE06 single point with band energies (16 atoms, 63 k-points, bands at 1 k-point): 1.9 min on 32 vCPUs (AMD EPYC).", "Our DFT code, r²SCAN DFPT Γ-point phonons, permittivity and Born charges with their ground state (16 atoms, 75 k-points, further k-points of its own for the field's response): 2.8 min on 16 vCPUs (AMD EPYC).", "pydefect, finite-size charge corrections, 24 runs: 2 to 4 s each on 4 vCPUs, summing to 63 s.", "Its runs, timed or not, include those on the perfect crystal, and the semilocal search for the defect's structures."]}}